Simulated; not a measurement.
{"formula": "PtIn3Ga", "space_group": "C2/m", "property": "relaxed structure and formation energy", "method": {"name": "r²SCAN", "program": "our DFT code", "known_error": "On alloys and other crystals with few anions or none in our tests, it missed measured formation enthalpies by 0.05 eV per atom and volumes by 1.5% on average. Its competing phases and elements may have used any of our builds. Put on one zero, their energies agreed within 0.13 meV per atom in nine of ten, but about one magnetic run in fifty ended in another state."}, "notes": ["DFT took every step of the relaxation. No distortion of lower symmetry was looked for, except any that an order of spins or orbitals brings, so the crystal may be unstable against one.", "The values with spin–orbit coupling rest on a further run, with no atom moved. All the others leave it out. In our tests on six compounds, our DFT code and VASP differed by 0.01 eV per atom on average in the coupling's effect on the formation energy.", "The hull is built from a list of measured and predicted phases of these elements, in the same method. Most of those were relaxed by a learned potential and then loosely by DFT, which in a few left the potential's cell as it was.", "In our tests the cohesive energies of 22 transition metals missed by 0.4 eV per atom on average, and a compound carries its elements' errors in proportion.", "The states at the Fermi level are averaged over about 0.1 eV.", "A label such as In1 counts that element's sites, in the structure's order.", "The formation energy is relative to fcc Pt, tetragonal In and α-Ga.", "Our list of phases has no other structure of this formula, so none was compared."], "caution": "Some of these results are doubtful; see the notes after them.", "values": {"formation_energy_eV_per_atom": -0.278, "energy_above_hull_meV_per_atom": 105, "cohesive_energy_eV_per_atom": 3.42, "band_gap_eV": 0.0, "states_at_fermi_level_per_eV_per_atom": 0.36, "unenhanced_sommerfeld_coefficient_mJ_per_K2_per_mol_of_atoms": 0.85, "density_g_per_cm3": 8.94, "volume_Å3_per_atom": 22.63, "magnetic_order": "none", "formation_energy_with_spin_orbit_eV_per_atom": -0.267, "band_gap_with_spin_orbit_eV": 0.0, "states_at_fermi_level_with_spin_orbit_per_eV_per_atom": 0.37, "dimensions_of_bonding": 3, "is_polar": false, "nearest_neighbours_Å": {"Pt–Ga": 2.5, "Pt–In": 2.75}, "neighbours": {"Pt": "2 Ga at 2.50 and 2.56 Å and 6 In (1 at 2.75, 3 at 2.76 and 2 at 2.93 Å)", "In1": "2 Pt at 2.75 and 2.76 Å, 7 In at 3.00 to 3.46 Å and 1 Ga at 3.04 Å", "In2": "2 Pt at 2.76 and 2.93 Å, 2 Ga at 2.78 and 3.45 Å and 6 In at 3.00 to 3.46 Å", "Ga": "2 Pt at 2.50 and 2.56 Å, 5 In (2 at 2.78, 1 at 3.04 and 2 at 3.45 Å) and 1 Ga at 2.80 Å"}, "lowest_mixture_of_other_formulas": [{"formula": "PtIn4Ga", "space_group": "I4_1/amd", "share_of_atoms": 0.5, "formation_energy_eV_per_atom": -0.32, "structure_is_by_analogy": true}, {"formula": "Pt3In8Ga", "space_group": "Pm-3m", "share_of_atoms": 0.4, "formation_energy_eV_per_atom": -0.477, "structure_is_by_analogy": true}, {"formula": "PtGa5", "space_group": "P2_1/m", "share_of_atoms": 0.1, "formation_energy_eV_per_atom": -0.323, "structure_is_from": "the Materials Project"}], "energy_above_that_mixture_meV_per_atom": 105}, "structure": {"cell": {"a": 9.49, "b": 8.846, "c": 6.504, "beta": 124.01}, "sites": [["Pt", "4i", 0.2394, 0, 0.3407], ["In", "4i", 0.4627, 0, 0.1961], ["In", "8j", 0.2026, 0.195, 0.6716], ["Ga", "4i", 0.0759, 0, 0.8673]], "relaxed_in": "r²SCAN", "before_relaxation": {"source": "a calculated one from the Alexandria database", "space_group": "C2/m", "cell": {"a": 10.477, "b": 8.66, "c": 6.486, "beta": 127.02}, "sites": [["Pt", "4i", 0.2348, 0, 0.3546], ["In", "4i", 0.4507, 0, 0.201], ["In", "8j", 0.2035, 0.1952, 0.6832], ["Ga", "4i", 0.0625, 0, 0.8566]]}}, "notes_on_the_results": {"notes": ["Started from a learned potential's guess instead, DFT relaxes the crystal into another form, which isn't clearly lower.", "No moments survive from a start with parallel spins."]}, "run_times": {"relaxation_and_ground_state": ["The learned potential PET-MAD, first guess at the structure, which DFT may not use (10 atoms): 10 s on 4 vCPUs (AMD EPYC).", "Our DFT code, r²SCAN single point, 4 runs (10 atoms): from 14 s (150 k-points, light settings) to 23 s (45 k-points, spin-polarised) on 4 vCPUs (Intel Xeon), summing to 75 s.", "Our DFT code, r²SCAN single point, 4 runs (10 atoms): from 8 s (150 k-points, spin-polarised, light settings) to 11 s (392 k-points) on 16 vCPUs (AMD EPYC), summing to 38 s.", "Our DFT code, r²SCAN relaxation, 6 runs (10 atoms): from 8 s (75 k-points, 4 steps) to 33 s (392 k-points, 7 steps) on 16 vCPUs (AMD EPYC), summing to 2.0 min.", "Our DFT code, r²SCAN single point with band energies (10 atoms, 6×6×6 k-mesh, bands at 271 k-points): 15 s on 16 vCPUs (AMD EPYC).", "Our DFT code, r²SCAN single point with density of states (10 atoms, 80 k-points, 640-point k-mesh for the density of states): 9 s on 16 vCPUs (AMD EPYC).", "Our DFT code, r²SCAN+SOC single point with density of states (10 atoms, 80 k-points, 640-point k-mesh for the density of states): 34 s on 16 vCPUs (AMD EPYC).", "Together these used 64 vCPU-minutes."]}}